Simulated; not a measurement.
{"formula": "AgVO3", "space_group": "C2/c", "property": "orbital make-up of the electronic states", "method": {"name": "r²SCAN, with Löwdin's projections of the states", "program": "our DFT code", "known_error": "In our tests on 61 crystals, our DFT code and VASP agreed within 0.05 eV on a centre and 1 point on a share nine times in ten, but another choice of orbitals often changes a share by 10 to 60% of itself, and typically moves a centre by 0.1 eV, or by 0.3 for an early metal's d and 0.7 for a metal's p."}, "notes": ["Our DFT code projects the states on free atoms' orbitals, made orthogonal by Löwdin's method, and our own script averages over energy, so counts and shares are approximate.", "A shell's centre is the mean energy of the middle 80% of its filled states, over all its element's atoms, and its marks are the means around their 10% and 90% points. Its count includes its share of the bonds, so a formally empty shell has one too.", "What a shell has below the lowest energy that is counted, as in the 2s bands of N, O and F, is left out, so its count can be short.", "Energies are from the valence-band top, and states are counted down to −12 eV. A shell may have gaps between its marks, so its centre is a mean and needn't be a level. Weight in a distant band can pull a mark far out, and the centre too.", "The shares of the highest filled and the lowest empty state are means over any states that are degenerate with them. Those within 0.3 eV can differ, since a flatter band nearby can outweigh that state.", "The rest of the states lies in shells that aren't named, such as most elements' outer s, or in no orbital, as between the atoms. Most metals' empty p shells aren't projected on, so their neighbours' counts and shares take in part of that weight.", "The remaining notes are on the crystal's structure and ground state.", "r²SCAN puts Cu's and Ag's filled d levels too high, so such a compound's gap is typically 0.8 to 1.5 eV too narrow, and can close."], "caution": "The crystal's structure or ground state is in some doubt; see the notes after the results.", "structure": {"cell": {"a": 10.722, "b": 9.977, "c": 5.771, "beta": 110.77}, "sites": [["Ag", "4e", 0, 0.0881, 0.25], ["Ag", "4e", 0, 0.759, 0.25], ["V", "8f", 0.1849, 0.4167, 0.2339], ["O", "8f", 0.1305, 0.2628, 0.1414], ["O", "8f", 0.1492, 0.0815, 0.6573], ["O", "8f", 0.1313, 0.4674, 0.48]], "relaxed_in": "r²SCAN", "starting_structure": "a measured one from the Crystallography Open Database"}, "values": {"filled_shells": {"Ag 4d": {"electrons_per_atom": 9.8, "centre_eV": -1.66, "lower_mark_eV": -3.9, "upper_mark_eV": -0.5}, "V 3d": {"electrons_per_atom": 3.0, "centre_eV": -4.28, "lower_mark_eV": -5.4, "upper_mark_eV": -1.2}, "O 2p": {"electrons_per_atom": 4.8, "centre_eV": -3.59, "lower_mark_eV": -5.2, "upper_mark_eV": -1.3}}, "shares_within_0.3_eV_of_the_valence_band_top_percent": {"Ag 4d": 58, "O 2p": 29, "V 3d": 7, "the rest": 5}, "shares_within_0.3_eV_of_the_conduction_band_bottom_percent": {"V 3d": 71, "O 2p": 20, "Ag 4d": 1, "the rest": 7}, "shares_of_the_highest_filled_state_percent": {"Ag 4d": 58, "O 2p": 33, "V 3d": 3, "the rest": 6}, "shares_of_the_lowest_empty_state_percent": {"V 3d": 74, "O 2p": 16, "Ag 4d": 1, "the rest": 10}}, "ground_state": {"method": "r²SCAN", "program": "our DFT code", "energy_above_hull_meV_per_atom": 5, "magnetic_order": "none"}, "notes_on_the_results": {"notes": ["The remaining notes are on the crystal's structure and ground state.", "The crystal's relaxation moved far from the starting structure.", "The crystal lies 5 meV per atom above another structure of this formula, one from the Materials Project in space group Cm."]}, "run_times": {"this_property": ["Our DFT code, r²SCAN single point with density of states (20 atoms, 80 k-points, 704-point k-mesh for the density of states): 37 s on 16 vCPUs (AMD EPYC)."]}}